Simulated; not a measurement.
{"formula": "NaCr3Se3", "space_group": "P6_3/m", "property": "effective masses", "method": {"name": "r²SCAN without spin–orbit coupling or phonons, as the bare bands' conductivity masses, averaged over each edge's carriers at 300 K", "program": "The DFT code and BoltzTraP2 26.3.1", "known_error": "We have no test on magnets or on bands as narrow as its holes', whose masses depend strongly on the functional, and whose real carriers often hop as small polarons."}, "notes": ["A carrier's mass is the harmonic mean over directions.", "The distance to the next band is the least at one k-point, among the states within 0.1 eV of the edge.", "The moments are held in their order, which a real crystal may have lost at 300 K. Another order, even of nearly the same energy, can halve or double a heavy mass.", "The remaining notes are on the crystal's structure and ground state.", "r²SCAN can choose the wrong magnetic order, or give one to a crystal that really has none.", "r²SCAN puts the magnetic metals Cr, Fe and Co too low in energy beside many of their compounds, so this crystal's energy above the hull may be too high."], "caution": "Some of these results are doubtful; see the notes after them.", "values": {"electron_mass_mₑ": 0.97, "electron_masses_by_direction_mₑ": {"in the ab plane": 3.6, "along c": 0.39}, "electron_density_of_states_mass_mₑ": 2.8, "effective_density_of_conduction_states_at_300_K_per_cm3": 1.2e+20, "conduction_bottom_at": "M", "distance_to_the_next_conduction_band_of_its_spin_eV": 0.12, "hole_mass_mₑ": 5.5, "hole_masses_by_direction_mₑ": {"in the ab plane": 27, "along c": 2.1}, "hole_density_of_states_mass_mₑ": 9.1, "effective_density_of_valence_states_at_300_K_per_cm3": 6.8e+20, "valence_top_at": "K", "distance_to_the_next_valence_band_of_its_spin_eV": 0.03}, "structure": {"cell": {"a": 8.658, "c": 4.494}, "sites": [["Na", "2c", "1/3", "2/3", 0.25], ["Cr", "6h", 0.0496, 0.2194, 0.25], ["Se", "6h", 0.3716, 0.2888, 0.25]], "relaxed_in": "r²SCAN", "starting_structure": "a guess, made by putting other elements into another crystal's structure, and relaxing or resizing it with learned potentials"}, "ground_state": {"method": "r²SCAN", "program": "dft", "energy_above_hull_meV_per_atom": 78, "magnetic_order": "antiferromagnetic"}, "notes_on_the_results": {"notes": ["The valence band comes within 0.02 eV of its top at M too.", "The gap of these bands, 0.81 eV, is well under HSE06's, 1.54, but HSE06 can overstate the gaps of such compounds, so either may be the nearer.", "The remaining notes are on the crystal's structure and ground state.", "Without a U, the gap in r²SCAN of a compound with moments on an open d shell can be several times too narrow."]}, "run_times": {"this_property": ["r²SCAN single point with band energies, 5 runs (14 atoms, 225 k-points, spin-polarised): from 11 s (bands at 25 k-points) to 2.1 min (bands at 320 k-points) on 16 vCPUs, summing to 6.2 min.", "BoltzTraP2, band interpolation and Boltzmann transport (14 atoms, 16 bands, 343 irreducible k-points): 5 s on 4 vCPUs (AMD EPYC).", "Together these used 99 vCPU-minutes."]}}